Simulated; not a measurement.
{"formula": "Ti4Ta2Al3N3", "space_group": "C2/c", "property": "plasma frequency and Fermi velocity", "method": {"name": "r²SCAN", "program": "The DFT code and BoltzTraP2 26.3.1", "known_error": "In our tests on 28 metals, its plasma frequencies missed the measured ones by 13% in the median and were mostly too high, most of all in the magnets Fe and FeSn, at 1.7 and 2.6 times the measured."}, "notes": ["BoltzTraP2 interpolated the bands from 1313 irreducible k-points. The sums over the Fermi surface are at 300 K, without spin–orbit coupling. The plasma frequency is Drude's, unscreened. All electrons are taken to have one mean free path λ, which isn't calculated. Correlations that make electrons heavier are left out."], "structure": {"cell": {"a": 8.954, "b": 5.171, "c": 14.094, "beta": 102.21}, "sites": [["Ti", "8f", 0.1122, 0.0829, 0.0871], ["Ti", "8f", 0.2207, 0.0836, 0.4129], ["Ta", "8f", 0.0535, 0.4163, 0.9099], ["Al", "4e", 0, 0.9231, 0.25], ["Al", "8f", 0.1698, 0.4135, 0.25], ["N", "4c", 0.25, 0.25, 0], ["N", "8f", 0.0846, 0.2464, 0.5]], "relaxed_in": "r²SCAN", "starting_structure": "a calculated one from the Open Quantum Materials Database"}, "values": {"plasma_frequency_eV": 3.61, "rms_fermi_velocity_1e5_m_per_s": 4.72, "resistivity_times_mean_free_path_1e-16_ohm_m2": 18.4, "lowest_plasma_frequency_eV": 1.57, "highest_plasma_frequency_eV": 4.28, "resistivity_times_mean_free_path_along_best_axis_1e-16_ohm_m2": 13.3, "resistivity_times_mean_free_path_along_worst_axis_1e-16_ohm_m2": 78.8}, "ground_state": {"method": "r²SCAN", "program": "dft", "energy_above_hull_meV_per_atom": 75, "magnetic_order": "none"}, "notes_on_the_results": {"notes": ["The plasma frequency is 4.28 eV along a, 4.28 along b and 1.57 normal to the ab plane, with a root mean square of 3.61. On their own k-mesh, these sums have 0.30 states per eV and atom at the Fermi level.", "The resistivity times λ is 13.3 × 10⁻¹⁶ Ω m² along a, 13.4 along b and 78.8 normal to the ab plane, with a harmonic mean of 18.4."]}, "run_times": {"this_property": ["r²SCAN single point with band energies, 7 runs (24 atoms, 192 k-points): from 22 s (bands at 189 k-points) to 70 s (bands at 1,313 k-points) on 16 vCPUs, summing to 5.0 min.", "BoltzTraP2, band interpolation and Boltzmann transport, 4 runs (24 atoms): from 4 s (7 bands, 70 irreducible k-points) to 12 s (8 bands, 1,313 irreducible k-points) on 4 vCPUs (AMD EPYC), summing to 27 s.", "Together these used 82 vCPU-minutes."]}}